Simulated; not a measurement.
{"formula": "Ge(SeO3)2", "space_group": "Pa-3", "property": "point defect", "of": {"defect": "F on O's site"}, "method": {"name": "DD-RSH-CAM supercell at one k-point, with the atoms held where r²SCAN left them after a search in PBEsol, and corrected for its size", "program": "VASP 6.6.1, with our DFT code for the band gap and the permittivities, and pydefect 0.10.1 for the correction", "known_error": "Seventeen donors' levels were 0.19 eV from measured ones on average, but the six deeper than 0.1 eV were 0.4 off and the worst 1.7."}, "notes": ["Charges from +1 to −1 were calculated, in a supercell of 72 atoms whose images lie 11.0 Å apart. There, at one mean-value k-point, away from Γ, VASP relaxed eleven defect structures with PBEsol, and then, with r²SCAN, the best at each charge that the defect held. A relaxation stops, often at its first step in the second functional, once it is predicted to gain under 4 meV more in the first or 8 meV in the second, and that gain is counted. One that runs out of steps may have up to 50 meV left. The size correction (after Kumagai and Oba) uses a static permittivity of 7.7.", "Only the nearest neighbours are listed, so longer bonds may be left out.", "In our tests on nine oxides of Zn, Cd or main-group metals, DD-RSH-CAM's gap was always wider than the measured one, by 0.7 eV on average. So this gap may be too wide, and levels may lie nearer one edge or both than is given.", "The remaining notes are on the crystal's structure and ground state.", "The gap in r²SCAN is typically 20 to 30% too narrow, by our tests."], "caution": "Some of these results are doubtful; see the notes after them.", "structure": {"cell": {"a": 7.799}, "sites": [["Ge", "4a", 0, 0, 0], ["Se", "8c", 0.3297, 0.3297, 0.3297], ["O", "24d", 0.0279, 0.7384, 0.4699]], "relaxed_in": "r²SCAN", "starting_structure": "a calculated one from the Materials Project"}, "values": {"host_band_gap_eV": 6.95, "stable_charges": [1, 0, -1], "transition_levels": [{"charges": "+1/0", "above_valence_band_eV": 3.61, "below_conduction_band_eV": 3.34}, {"charges": "0/-1", "above_valence_band_eV": 5.42, "below_conduction_band_eV": 1.53}]}, "ground_state": {"method": "r²SCAN", "program": "our DFT code", "energy_above_hull_meV_per_atom": 5, "magnetic_order": "none"}, "notes_on_the_results": {"notes": ["VASP then ran DD-RSH-CAM on three of the defect's structures and on the perfect cell, with the atoms held. Those are the states that were stable in r²SCAN or might become so, and the hybrid hasn't tested any other charge. The valence-band top is the perfect cell's highest level, moved by r²SCAN's step from its k-point to the true top, and the gap of 6.9 eV is DD-RSH-CAM's by our DFT code. DD-RSH-CAM's share of exact exchange falls from 100% at short range to 28% at long range, which is the inverse of the crystal's electronic permittivity, and is half way between at 0.3 Å.", "As the Fermi level rises through the gap, the defect's charge goes from +1 to 0, then −1. (+1/0) lies 3.61 eV above the valence-band top and 3.34 eV below the conduction-band bottom. (0/−1) lies 5.42 eV above the valence-band top and 1.53 eV below the conduction-band bottom.", "Counting from the valence-band top, the study from r²SCAN's energies, in HSE06's gap of 5.1 eV, has (+1/0) at 2.70 eV; (0/−1) at 4.10 eV. That puts (+1/0) 2.39 eV and (0/−1) 0.99 eV below HSE06's conduction-band bottom.", "At a charge of +1, it has 1 Se at 1.87 Å and 1 Ge at 2.15 Å, where O had 1 Se at 1.71 Å and 1 Ge at 1.89 Å, and lies 0.3 Å off the site. At a charge of 0, with one unpaired electron and 69% of the atoms' spin on one Se, it has 1 Ge at 1.81 Å, where O had 1 Se at 1.71 Å and 1 Ge at 1.89 Å (of which 1 Se is now 2.54 Å away), and lies 0.4 Å off the site. At a charge of −1, it has 1 Ge at 1.81 Å, where O had 1 Se at 1.71 Å and 1 Ge at 1.89 Å (of which 1 Se is now 2.76 Å away), and lies 0.7 Å off the site.", "At a charge of −1, DD-RSH-CAM leaves a force of 1.2 eV/Å, net of any in the perfect cell, on an atom, so that state might gain up to some tenths of an eV by relaxing.", "The remaining notes are on the crystal's structure and ground state.", "The crystal lies 5 meV per atom above another structure of this formula, one from the Materials Project in space group P2_1/c."]}, "run_times": {"this_property": ["Our DFT code, r²SCAN DFPT permittivity and Born charges with their ground state (36 atoms, 3×3×3 k-mesh, further k-points of its own for the field's response): 17 s on 16 vCPUs (AMD EPYC).", "Our DFT code, RPA@r²SCAN dielectric matrix at one q-point with its ground state (36 atoms, 1 k-point, 1,979 empty bands, 150 eV screening cutoff): 52 s on 16 vCPUs (Intel Xeon).", "Our DFT code, DD-RSH-CAM single point (36 atoms, 3×3×3 k-mesh): 58 s on 16 vCPUs (AMD EPYC).", "Our DFT code, DD-RSH-CAM's screened stand-in single point with band energies (36 atoms, 3×3×3 k-mesh, bands at 1 k-point): 2.6 min on 16 vCPUs (Intel Xeon).", "Our DFT code, r²SCAN single point (36 atoms, 3×3×3 k-mesh): 11 s on 4 vCPUs (AMD EPYC).", "Our DFT code, HSE06 single point with band energies (36 atoms, 3×3×3 k-mesh, bands at 1 k-point): 56 s on 16 vCPUs (AMD EPYC).", "Our DFT code, r²SCAN single point with band energies (36 atoms, 54 k-points, bands at 4 k-points): 21 s on 4 vCPUs (AMD EPYC).", "Our DFT code, r²SCAN DFPT Γ-point phonons, permittivity and Born charges with their ground state (36 atoms, 3×3×3 k-mesh, further k-points of its own for the field's response): 76 s on 16 vCPUs (AMD EPYC).", "pydefect, finite-size charge corrections, 12 runs: 2 to 3 s each on 4 vCPUs (AMD EPYC), summing to 27 s.", "Its runs, timed or not, include those on the perfect crystal, and the semilocal search for the defect's structures."]}}